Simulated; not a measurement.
{"formula": "BaPt2Sb2", "space_group": "C2/m", "property": "surface energy and work function", "of": {"face": "(1 1 0)", "termination": "Pt, with BaPtSb at 0.18 Å beneath it as cut"}, "method": {"name": "r²SCAN on a slab", "program": "dft", "known_error": "In our r²SCAN tests, work functions were 0.2 eV too low on average and up to 0.7 (37 faces of 16 crystals), and five elements' mean surface energies within 21% of measurement; compounds' are untested."}, "notes": ["The surface stress is rough: in our test on one face of a metal, it went from 0.8 to 1.9 N/m with the mesh and the thickness.", "The cut breaks 11.8 Ba–Pt (3.37 to 3.70 Å), 11.8 Ba–Sb (3.62 to 3.76 Å), 7.9 Pt–Sb (2.71 Å) and 2.0 Pt–Pt (2.90 Å) bonds per nm², for the two new faces together.", "The slab is bare and stoichiometric. A learned potential (PET-OMat) chose its cut and starting positions, from which r²SCAN relaxed it, with its middle held. A reconstruction may have been missed, and no other thickness was tried.", "The values leave out spin–orbit coupling."], "structure": {"cell": {"a": 6.792, "b": 6.809, "c": 10.544, "beta": 91.49}, "sites": [["Ba", "4i", 0.2452, 0, 0.2459], ["Pt", "4g", 0, 0.2126, 0], ["Pt", "4i", 0.2532, 0, 0.6198], ["Sb", "4h", 0, 0.2502, 0.5], ["Sb", "4i", 0.2769, 0, 0.8805]], "relaxed_in": "r²SCAN", "starting_structure": "a calculated one from the Open Quantum Materials Database", "slab": {"atoms": 30, "thickness_A": 14.4, "surface_cell": {"a": 4.81, "b": 10.54, "gamma": 91.0}}}, "values": {"surface_energy_J_per_m2": 0.64, "work_function_eV": 3.72, "tensile_surface_stress_averaged_over_directions_N_per_m": 1.9, "outer_atoms_move_out_from_slab_middle_A": {"Pt": -0.48}}, "ground_state": {"method": "r²SCAN", "program": "dft", "energy_above_hull_meV_per_atom": 0, "magnetic_order": "none"}, "notes_on_the_results": {"notes": ["Relaxing forms new Pt–Pt bonds of 2.93 Å in place of severed ones.", "Another cut of this face gives 0.6 J/m²."]}, "run_times": {"this_property": ["The learned potential PET-OMat, first guess at the structure, which DFT may not use (10 atoms): 8 s on 4 vCPUs (AMD EPYC).", "The learned potential PET-OMat, screening and relaxations of candidate slabs, 4 runs (at most 112 atoms): from 26 s (1 face) to 5.3 min (14 faces) on 16 vCPUs, summing to 7.7 min.", "r²SCAN relaxation in a fixed cell, 7 runs (cell with vacuum): from 50 s (10 atoms, 64 k-points, 4 steps) to 2.9 min (60 atoms, 12 k-points, 10 steps) on 16 vCPUs (AMD EPYC), summing to 11 min.", "r²SCAN single point, 12 runs: from 28 s (10 atoms, 144 k-points, cell with vacuum) to 3.2 min (60 atoms, 30 k-points, cell with vacuum) on 16 vCPUs (AMD EPYC), summing to 16 min.", "Together these used 9.4 vCPU-hours.", "These runs were for 7 cuts of its faces together."]}}